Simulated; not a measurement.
{"formula": "Sr2PdAu3Sn4", "space_group": "P-4m2", "property": "Bader charges", "method": {"name": "r²SCAN, with Bader's analysis of the density", "program": "our DFT code", "known_error": "In our tests on over 100 crystals, our DFT code's and VASP's mean charges of an element differed by 0.01 e in the median, and by about 0.3 e at most, in perchlorates, where our DFT code's match a calculation with all the electrons."}, "notes": ["Sites are numbered by element in the order of the structure's list, and are given only where an element's atoms differ by 0.05 e or more.", "A Bader charge is not an oxidation state: in a salt it's usually smaller, and in an alloy it also counts how the atoms share the space.", "Our own script averages the atoms' charges, and gives any maximum of the density on a bond between two like atoms of a non-metal or metalloid to those atoms.", "Electrons between the atoms, as in an electride, count as an atom's unless the density has a maximum there.", "The values leave out spin–orbit coupling."], "structure": {"cell": {"a": 4.694, "c": 11.203}, "sites": [["Sr", "2g", 0, 0.5, 0.2396], ["Pd", "1a", 0, 0, 0], ["Au", "1b", 0.5, 0.5, 0], ["Au", "2g", 0, 0.5, 0.6389], ["Sn", "1c", 0.5, 0.5, 0.5], ["Sn", "1d", 0, 0, 0.5], ["Sn", "2g", 0, 0.5, 0.879]], "relaxed_in": "r²SCAN", "starting_structure": "a calculated one from the Alexandria database"}, "values": {"mean_charges_e": {"Sr": 1.45, "Pd": -0.72, "Au": -1.09, "Sn": 0.27}, "charges_of_unlike_sites_e": {"Au1": -0.96, "Au2": -1.16}, "mean_basin_volumes_Å3": {"Sr": 20.2, "Pd": 23.7, "Au": 28.5, "Sn": 24.3}}, "ground_state": {"method": "r²SCAN", "program": "our DFT code", "energy_above_hull_meV_per_atom": 15, "magnetic_order": "none"}, "run_times": {"this_property": ["Our DFT code, r²SCAN single point with Bader charges (10 atoms, 384 k-points): 42 s on 4 vCPUs (AMD EPYC)."]}}